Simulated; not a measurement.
{"subject": "Segregation of Ru to the coincidence interface of Mo(110) with Ti(0001)", "series": ["Guests at the coincidence interface of Mo(110) with Ti(0001), in which the guest changes", "Ru at the interfaces of Mo (bcc), in which the other material or the faces that meet changes"], "method": "Plane-wave PAW r²SCAN, at a cutoff of 450 eV, with no spin–orbit coupling, zero-point energy or entropy. The periodic cell has 146 sites and one guest for every 1.05 nm² of the interface, 7.7 Å from its images. Its size is fixed, and its second interface, whose atoms are held, is 13.4 Å away across the Mo. The learned potential PET-MAD proposed forms at the interface from 45 starts. r²SCAN relaxed 4 of those forms, mostly the likeliest to be lowest. The perfect crystal, in a cell of 128 sites, was searched likewise. The starts had the guest both on sites and in holes, and an atom that it replaces goes to the perfect crystal. A guest beside a vacancy wasn't tried, and a large one may lie lower there. Nor was it tried on the sites of the Ti or inside that, where it may lie lower. Relaxations ran to 0.015 eV/Å, looser than the program's default, on 3 k-points with a Gaussian smearing of 0.25 eV. Each energy is a single point on 24 k-points, at a smearing of 0.15 eV, with a search for lower electronic states, extrapolated to no smearing. In those the program solves a few k-points and interpolates to the rest, which isn't its default, and the search's trials take a coarser mesh. The other cells' meshes are about as dense. The other methods are such single points on r²SCAN's lowest structures, scaled to their own volume of Mo: PBEsol (360 eV, lengths × 0.9932) and RPBE (360 eV, lengths × 1.008). Neighbours are an element's atoms up to 1.25 times as far as its nearest. A Bader charge is left out where the program warned that the basins are ill-defined. A segregation energy is a form's energy less that of the guest's lowest form in the perfect crystal, so a negative one means that the interface binds it. Whether the guest would dissolve or precipitate isn't tested.", "known_errors": "In our tests on 6 cases at interfaces, twice the area moved the lowest segregation energy by 0.04 eV on average (8% of the mean size, and at most 0.11 eV), and the change in the work of separation by 0.07 eV on average (8% of the mean size, and at most 0.18 eV). Harder searches on other potentials found a form over 0.05 eV lower, in the bulk or at the interface, in none of 20 random cases, and on the faces in 4 of 20. None of those tests had a compound wire or SiO2. ", "lab_check": "Too few measurements could be compared to pass or fail our segregation energies at interfaces. Against the only one, a loosely measured enthalpy at Al's interface with Al₂O₃, r²SCAN bound the guest too weakly, by 57% of the measured size.", "clean_interface": {"method": "r²SCAN", "surface_cells_of_wire_and_partner": [15, 14], "angle_between_their_shortest_lattice_vectors_deg": 0.4, "wire_strain_percent": 0, "partner_principal_strains_percent": [1.4, -0.6], "wire_thickness_A": 13.4, "partner_thickness_A": 9.2, "wire_atoms_in_a_full_layer": 15, "wire_atoms_added_at_the_interface": 0, "wires_outer_layers": [{"atoms": 15, "spacing_from_the_partners_first_layer_A": 2.27}], "pairs_across_the_interface": {"Mo-Ti": {"shortest_A": 2.65, "within_3.77_A": {"pairs_per_nm2": 53.2, "mean_A": 3.0}}}, "work_of_separation_J_m2": 4.78, "work_of_parting_one_layer_within_the_wire_J_m2": 5.77, "partner": "Every layer of it has distorted, by 0.18 to 0.34 Å.", "found_by": "learned potentials' searches over translations and the number of the wire's atoms, with the lowest forms relaxed in r²SCAN. The orientation and termination were chosen, and the interface was kept sharp."}, "doubts": ["Some of these results are doubtful; see the notes after them."], "in_the_perfect_crystal": [{"form": "in place of Mo", "r²SCAN": {"site_without_the_guest": {"neighbours": "14 Mo at a mean 2.91 Å", "Voronoi_volume_A3": 15.6}, "guest_to_neighbours_A": {"Mo": [2.74, 2.74, 2.74, 2.74, 2.74, 2.74, 2.74, 2.74, 3.12, 3.12, 3.12, 3.12, 3.12, 3.12]}, "guest_Voronoi_volume_A3": 15.7, "largest_move_of_the_host_A": 0.03, "guest_Bader_charge_e": -0.86, "guest_Hirshfeld_moment_muB": 0.0}, "PBEsol": {"guest_Hirshfeld_moment_muB": 0.0}, "RPBE": {"guest_Hirshfeld_moment_muB": 0.0}}], "at_the_interface": [{"form": "interstitial, 1.1 Å from the plane, towards the Ti", "such_places_per_nm2": 0.95, "r²SCAN": {"nearest_site_of_the_clean_cell_A": 1.52, "guest_to_neighbours_A": {"Ti": [2.47, 2.49, 2.56, 2.57, 2.66, 2.94], "Mo": [2.7, 2.82, 3.13, 3.17]}, "guest_Voronoi_volume_A3": 14.8, "largest_move_of_the_host_A": 0.97, "guest_Hirshfeld_moment_muB": 0.01, "segregation_energy_eV": -2.52}, "PBEsol": {"guest_Hirshfeld_moment_muB": 0.0}, "RPBE": {"guest_Hirshfeld_moment_muB": 0.0}}, {"form": "in place of Mo, 1.1 Å from the plane (the roomiest site)", "such_places_per_nm2": 0.95, "r²SCAN": {"site_without_the_guest": {"neighbours": "10 Mo at a mean 2.91 Å and 4 Ti at a mean 3.09 Å", "Voronoi_volume_A3": 16.4}, "guest_to_neighbours_A": {"Ti": [2.66, 2.69], "Mo": [2.72, 2.73, 2.75, 2.75, 2.77, 2.78, 3.14, 3.15, 3.15, 3.19]}, "guest_Voronoi_volume_A3": 16.1, "largest_move_of_the_host_A": 0.12, "guest_Hirshfeld_moment_muB": 0.0, "segregation_energy_eV": -0.83}}, {"form": "in place of Mo, 3.4 Å from the plane (the tightest site)", "such_places_per_nm2": 0.95, "r²SCAN": {"site_without_the_guest": {"neighbours": "14 Mo at a mean 2.90 Å", "Voronoi_volume_A3": 15.5}, "guest_to_neighbours_A": {"Mo": [2.67, 2.72, 2.73, 2.73, 2.73, 2.76, 2.76, 2.76, 3.1, 3.11, 3.11, 3.12, 3.12, 3.12]}, "guest_Voronoi_volume_A3": 15.6, "largest_move_of_the_host_A": 0.05, "guest_Hirshfeld_moment_muB": 0.0, "segregation_energy_eV": -0.15}}], "lowest_form": {"segregation_energy_eV": {"r²SCAN": -2.52, "PBEsol": -2.6, "RPBE": -2.18}, "agreement": "The methods agree on the sign. In r²SCAN, PBEsol and RPBE the interface binds the guest. They span 0.42 eV, or 16% of the largest."}, "cohesion": {"method": "The cell is parted between its two materials by 13 Å of vacuum, with a dipole correction, and relaxed. The change in the work of separation is the guest's energy on the faces less that in its lowest form at the interface (Rice and Wang's measure), so a positive one strengthens it and a negative one embrittles it. This is ideal brittle parting, with no plasticity, and it matters only as far as the guest gathers there. r²SCAN relaxed 5 of the potential's forms on the faces. The two materials stay joined at the cell's second interface.", "lab_check": "This sort missed its lab check, of the sign of a guest's effect on adhesion. With the guest in the lowest form that counted on either face, r²SCAN (in some cases r²SCAN+rVV10) had the right sign in 12 of 13 cases where it lowers a measured adhesion, and in 6 of 11 where it raises one (3 of 11 before we found values on oxides' faces unsound, and stopped counting them). With the guest kept on the wire's face those were 9 of 13 and 9 of 11. Most of the measurements are loose, and a bare face can be far more reactive than a real one.", "doubts": ["Some of these results are doubtful; see the notes after them."], "with_the_guest_on_the_face_of_the_wire": {"form": "in place of Mo, in the outermost plane of the face of Mo", "r²SCAN": {"site_without_the_guest": {"neighbours": "10 Mo at a mean 2.87 Å"}, "guest_to_neighbours_A": {"Mo": [2.59, 2.59, 2.73, 2.74, 2.75, 2.75, 3.0, 3.0, 3.14, 3.14]}, "largest_move_of_the_host_A": 0.04, "guest_Bader_charge_e": -0.82, "guest_Hirshfeld_moment_muB": 0.0, "change_in_work_function_eV": -0.02, "segregation_energy_eV": -0.62}, "PBEsol": {"guest_Hirshfeld_moment_muB": 0.0}, "RPBE": {"guest_Hirshfeld_moment_muB": 0.0}, "change_in_work_of_separation_eV_per_guest": {"r²SCAN": 1.9, "PBEsol": 2.04, "RPBE": 1.57}, "at_this_coverage": {"r²SCAN": {"J_m2": 0.29, "percent_of_the_clean_work": 6.0}}, "agreement": "The methods agree on the sign. In r²SCAN, PBEsol and RPBE it raises the work of this parting, which may not be the easiest. They span 0.47 eV, or 23% of the largest."}, "with_the_guest_on_the_face_of_the_other_material": {"form": "added, 1.4 Å beyond the outermost plane of the face of Ti", "r²SCAN": {"guest_to_neighbours_A": {"Ti": [2.29, 2.31, 2.48]}, "largest_move_of_the_host_A": 0.29, "guest_Hirshfeld_moment_muB": 0.12, "change_in_work_function_eV": 0.05, "segregation_energy_eV": -0.75}, "PBEsol": {"guest_Hirshfeld_moment_muB": 0.0}, "RPBE": {"guest_Hirshfeld_moment_muB": 0.03}, "change_in_work_of_separation_eV_per_guest": {"r²SCAN": 1.77, "PBEsol": 1.66, "RPBE": 1.14}, "at_this_coverage": {"r²SCAN": {"J_m2": 0.27, "percent_of_the_clean_work": 5.6}}, "agreement": "The methods agree on the sign. In r²SCAN, PBEsol and RPBE it raises the work of this parting, which may not be the easiest. They span 0.63 eV, or 36% of the largest."}, "notes_on_the_results": {"doubts": ["A form on the faces that relaxed about 0.3 eV lower isn't counted, since in it the guest has sunk into the other material, or displaced one of its atoms.", "In r²SCAN and RPBE, on the faces, the cell without the guest is magnetic, which may be an artefact."]}}, "structure": {"about": "The lowest form at the interface, relaxed in r²SCAN, in Å, from the guest outwards. The interface is normal to z.", "cell": [[0.0, 7.718, 0.0], [-13.643, 0.0, 0.0], [-0.46, 0.285, 22.588]], "atoms": "Ru 0.00 0.00 0.00; Ti 0.91 -2.29 0.05; Ti -0.79 2.36 -0.01; Ti -2.56 -0.09 0.01; Ti 0.95 0.67 2.29; Ti 2.65 0.24 0.02; Mo -0.82 -1.25 -2.25; Mo 0.99 1.37 -2.25; Ti -0.94 -1.52 2.34; Mo -1.73 1.31 -2.26; Mo 1.90 -1.18 -2.24; Ti -1.72 -2.74 -0.05; Ti -1.92 1.21 2.36; Ti 1.83 2.85 0.04; Ti 2.11 -2.35 2.57; Ti 0.07 3.50 2.43; Ti -3.50 2.52 0.02; Ti 3.67 -2.33 0.07; Mo -3.54 -1.25 -2.22; Mo 0.09 -3.81 -2.24; Mo 0.10 0.07 -4.45; Mo 3.70 1.41 -2.20; Ti -3.81 -1.11 2.36; Ti 3.08 2.48 2.43; Ti 4.04 -0.32 2.38; Ti 0.59 -1.28 4.69; Ti -0.40 1.59 4.69; Ti -4.42 -2.59 0.03; Mo -4.46 1.33 -2.21; Mo -2.63 -3.84 -2.23; Mo -2.63 0.06 -4.44; Mo 2.80 -3.74 -2.20; Mo 1.01 -2.49 -4.44; Mo -0.81 2.64 -4.45; Mo 2.82 0.09 -4.42; Mo 4.62 -1.17 -2.20; Ti -2.31 -0.54 4.71; Ti -2.85 -3.81 2.37; Ti -5.34 0.03 0.05; Ti 4.59 2.77 0.04; Mo -1.73 -2.51 -4.45; Ti 2.68 0.73 4.67; Ti 5.50 0.16 0.05; Mo 1.92 2.66 -4.45; Ti -4.79 1.58 2.37; Ti -1.35 -3.29 4.70; Ti 1.69 3.50 4.72; Ti -3.29 2.20 4.70; Mo -3.55 2.63 -4.43; Mo 3.74 -2.48 -4.41; Ti 3.73 -1.96 4.71; Ti 5.03 -3.07 2.39; Ti 5.97 1.93 2.39; Mo -4.45 -2.51 -4.42; Mo -6.28 -1.21 -2.20; Ti -6.27 2.65 0.04; Mo -0.81 -1.21 -6.65; Mo 1.02 1.37 -6.65; Ti 6.45 -2.44 0.04; Ti -4.26 -2.78 4.69; Mo 4.64 2.66 -4.41; Mo -5.37 -3.80 -2.21; Mo -5.36 0.07 -4.41; Mo 6.45 1.38 -2.20; Mo -1.72 1.36 -6.66; Ti 0.99 0.53 6.92; Ti -5.22 -0.07 4.68; Mo 1.93 -1.20 -6.65; Mo 5.54 -3.75 -2.20; Mo 5.55 0.09 -4.41; Ti -5.75 -3.45 2.37; Ti -6.73 -0.78 2.39; Ti 4.59 3.02 4.70; Ti -1.01 -1.42 7.04; Ti 5.54 0.32 4.69; Ti -1.98 1.31 7.04; Ti 2.03 -2.40 6.93; Mo -3.54 -1.21 -6.66; Mo 0.11 -3.78 -6.66; Mo 3.75 1.37 -6.64; Ti -0.03 3.46 7.01; Ti 3.05 2.39 7.00; Ti -3.88 -1.05 7.02; Mo -2.63 -3.78 -6.65; Ti 4.03 -0.42 7.02; Mo -6.27 2.65 -4.41; Mo -4.45 1.37 -6.65; Mo 2.84 -3.77 -6.64; Mo 4.66 -1.20 -6.64; Ti -6.19 2.63 4.69; Mo 6.46 -2.49 -4.41; Ti 6.51 -2.40 4.70; Ti -2.93 -3.72 7.02; Ti -4.84 1.61 7.02; Mo 0.11 0.09 -8.87; Ti 4.99 -3.15 7.02; Mo -6.26 -1.20 -6.64; Mo -2.62 0.08 -8.89; Mo 1.03 -2.48 -8.87; Mo -0.80 2.66 -8.88; Mo 2.86 0.08 -8.87; Mo -0.33 0.33 9.31; Mo -5.36 -3.78 -6.65; Mo 6.47 1.37 -6.64; Ti 5.95 1.88 7.01; Mo -1.71 -2.49 -8.88; Mo 5.57 -3.77 -6.64; Mo 1.94 2.66 -8.87; Mo 0.58 -2.22 9.28; Mo 2.40 0.41 9.28; Ti -5.79 -3.46 7.01; Ti -6.74 -0.80 7.01; Mo -3.04 0.30 9.27; Mo -2.13 -2.28 9.29; Mo -1.24 2.88 9.32; Mo 1.49 2.95 9.27; Mo -3.53 2.65 -8.89; Mo 3.77 -2.49 -8.87; Mo 3.31 -2.14 9.30; Mo -4.44 -2.49 -8.89; Mo -5.35 0.09 -8.89; Mo 4.67 2.66 -8.87; Mo -3.95 2.90 9.26; Mo 5.58 0.09 -8.88; Mo 5.12 0.47 9.27; Mo 4.22 3.04 9.30; Mo -4.86 -2.22 9.25; Mo -5.78 0.39 9.25; Mo -0.78 -1.22 -11.09; Mo -6.25 2.66 -8.89; Mo 1.04 1.36 -11.06; Mo 6.03 -2.12 9.26; Mo 6.49 -2.48 -8.88; Mo 1.95 -1.19 -11.06; Mo -1.69 1.36 -11.10; Mo 0.14 -3.79 -11.08; Mo -3.51 -1.21 -11.12; Mo 3.76 1.40 -11.09; Mo -6.69 3.00 9.25; Mo -2.61 -3.78 -11.11; Mo 2.85 -3.75 -11.07; Mo -4.42 1.37 -11.13; Mo 4.67 -1.17 -11.10; Mo -6.24 -1.18 -11.13; Mo -5.33 -3.76 -11.13; Mo 6.49 1.39 -11.12; Mo 5.58 -3.75 -11.11"}, "notes_on_the_results": {"doubts": ["A form that counts at the interface moves three or more of the host's atoms by over 0.6 Å in this narrow cell, so its energy may depend on the coverage. "]}, "run_times": ["relaxations with the learned potential PET-MAD, which propose the guest's sites, 3 runs (128 to 146 atoms): 112 to 169 s each on 16 vCPUs (AMD EPYC, Intel Xeon).", "r²SCAN relaxation, 11 runs (128 to 147 atoms): 177 to 1,349 s each on 8 vCPUs (AMD EPYC, AMD EPYC 9755, Intel Xeon).", "r²SCAN single point, with a search for lower electronic states, in the DFT code, 5 runs (128 to 147 atoms): 340 to 6,178 s each on 16 vCPUs (AMD EPYC, Intel Xeon).", "r²SCAN single point, with a search for lower electronic states, in the DFT code, 2 runs (128 to 146 atoms): 47 to 49 s each on one H200.", "PBEsol stresses of the perfect crystal, for its lattice, in the DFT code (1 atoms): 5 s on 16 vCPUs (AMD EPYC).", "PBEsol single point, with a search for lower electronic states, in the DFT code, 2 runs (128 atoms): 25 to 27 s each on one H200.", "RPBE stresses of the perfect crystal, for its lattice, in the DFT code (1 atoms): 4 s on 16 vCPUs (AMD EPYC).", "RPBE single point, with a search for lower electronic states, in the DFT code, 2 runs (128 atoms): 15 to 18 s each on one H200.", "PBEsol single point, with a search for lower electronic states, in the DFT code, 5 runs (146 to 147 atoms): 24 to 103 s each on one H100.", "PBEsol single point, with a search for lower electronic states, in the DFT code (146 atoms): 635 s on 16 vCPUs (Intel Xeon).", "RPBE single point, with a search for lower electronic states, in the DFT code, 5 runs (146 to 147 atoms): 25 to 31 s each on one H100.", "RPBE single point, with a search for lower electronic states, in the DFT code (146 atoms): 841 s on 16 vCPUs (Intel Xeon).", "r²SCAN relaxation (146 atoms): 26 s on one H200.", "r²SCAN relaxation (145 atoms): 1,237 s on 16 vCPUs (Intel Xeon).", "r²SCAN relaxation, 6 runs (146 to 147 atoms): 34 to 76 s each on one H100.", "r²SCAN single point, with a search for lower electronic states, in the DFT code, 4 runs (146 to 147 atoms): 58 to 65 s each on one H100."]}